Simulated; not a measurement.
{"formula": "BaCa(CO3)2", "space_group": "P2_1/m", "property": "Seebeck coefficient against doping and temperature", "of": {"carriers": "holes"}, "method": {"name": "Boltzmann equation at a constant relaxation time, on r²SCAN's bands with spin–orbit coupling", "program": "The DFT code and BoltzTraP2 26.3.1", "known_error": "In our only tests with gaps over 1 eV in r²SCAN, on three oxides and TiCoSb, whose gaps reach 2.2 eV, it fell short of all 14 measured coefficients, typically by a third."}, "notes": ["BoltzTraP2 interpolated the bands from 158 k-points that symmetry leaves distinct, and misses further points near the edges by about 1 meV.", "Each mass is that of one parabolic band with as many holes and the same conductivity or Seebeck coefficient.", "While one sign of carrier conducts, the coefficient depends on how the relaxation time changes with energy, and not on its length. The second set of values has scattering in proportion to the density of states, which in doped crystals missed measurements by more, nearly always falling short, and sometimes had the wrong sign.", "Doping only moves the Fermi level in the static crystal's bands, which is crude at 10²¹ per cm³. Phonon drag and polarons are left out, and whether the crystal can be so doped or so heated isn't calculated.", "The remaining notes are on the crystal's structure and ground state.", "The gap in r²SCAN is typically 20 to 30% too narrow, by our tests."], "caution": "Some of these results are doubtful; see the notes after them.", "structure": {"cell": {"a": 6.541, "b": 5.249, "c": 8.093, "beta": 106.22}, "sites": [["Ba", "2e", 0.2102, 0.25, 0.3518], ["Ca", "2e", 0.3038, 0.25, 0.8767], ["C", "2e", 0.7478, 0.25, 0.399], ["C", "2e", 0.7531, 0.25, 0.8854], ["O", "2e", 0.6402, 0.25, 0.5086], ["O", "2e", 0.9374, 0.25, 0.8638], ["O", "4f", 0.1923, 0.5382, 0.6538], ["O", "4f", 0.3475, 0.5394, 0.1063]], "relaxed_in": "r²SCAN", "starting_structure": "a calculated one from the Materials Project"}, "values": {"net_doping_per_cm3": [1e+18, 1e+19, 1e+20, 1e+21], "seebeck_coefficient_microvolt_per_K": {"300 K": [649, 451, 256, 82], "600 K": [727, 529, 332, 146], "900 K": [774, 576, 378, 187]}, "seebeck_coefficient_with_scattering_by_density_of_states_microvolt_per_K": {"300 K": [608, 410, 220, 61], "600 K": [688, 490, 293, 106], "900 K": [730, 532, 334, 141]}, "seebeck_coefficient_by_axis_microvolt_per_K": {"best conducting": {"300 K": [657, 459, 263, 86], "600 K": [733, 535, 338, 150], "900 K": [778, 579, 382, 189]}, "second": {"300 K": [641, 443, 248, 75], "600 K": [716, 518, 321, 135], "900 K": [765, 566, 369, 180]}, "third": {"300 K": [611, 413, 216, 67], "600 K": [721, 523, 329, 176], "900 K": [795, 597, 400, 215]}}, "conductivity_over_relaxation_time_1e18_per_ohm_m_s": {"300 K": [0.0095, 0.095, 0.93, 8.1], "600 K": [0.0082, 0.082, 0.81, 7.4], "900 K": [0.0072, 0.071, 0.71, 6.6]}, "conductivity_over_relaxation_time_by_axis_1e18_per_ohm_m_s": {"best conducting": {"300 K": [0.017, 0.17, 1.7, 16], "600 K": [0.015, 0.15, 1.5, 14], "900 K": [0.014, 0.14, 1.4, 13]}, "second": {"300 K": [0.01, 0.1, 1.0, 8.2], "600 K": [0.0084, 0.084, 0.82, 7.1], "900 K": [0.007, 0.07, 0.69, 6.2]}, "third": {"300 K": [0.0013, 0.013, 0.12, 0.63], "600 K": [0.00087, 0.0087, 0.084, 0.72], "900 K": [0.00079, 0.0079, 0.079, 0.75]}}, "fermi_level_below_the_valence_band_top_eV": {"300 K": [-0.13, -0.07, -0.01, 0.09], "600 K": [-0.32, -0.2, -0.08, 0.07], "900 K": [-0.53, -0.35, -0.17, 0.03]}, "conductivity_mass_in_electron_masses": {"300 K": [3.0, 3.0, 3.0, 3.5], "600 K": [3.4, 3.4, 3.5, 3.8], "900 K": [3.9, 3.9, 4.0, 4.3]}, "seebeck_mass_in_electron_masses": {"300 K": [3.3, 3.3, 3.3, 2.8], "600 K": [3.1, 3.1, 3.0, 2.9], "900 K": [2.9, 2.9, 2.9, 2.9]}, "highest_power_factor_over_relaxation_time_1e10_W_per_m_K2_s": {"300 K": 7.5, "600 K": 16, "900 K": 23}, "doping_at_that_power_factor_per_cm3": {"300 K": 3e+20, "600 K": 8e+20, "900 K": 1e+21}, "seebeck_coefficient_at_that_power_factor_microvolt_per_K": {"300 K": 163, "600 K": 160, "900 K": 187}, "gap_of_these_bands_eV": 5.4}, "ground_state": {"method": "r²SCAN", "program": "dft", "energy_above_hull_meV_per_atom": 0, "magnetic_order": "none"}, "notes_on_the_results": {"notes": ["The bands have a gap of 5.40 eV, against a gap of 5.40 eV without spin–orbit coupling.", "Within 0.3 eV of their top, the valence bands have maxima at the zone-boundary point k = (0.5, 0, 0) (one valley) and at the zone-boundary point k = (0.5, 0, −0.5) (one valley, 0.20 eV lower). Here k is in the reciprocal axes of the conventional cell. Valleys with a barrier of under 15 meV between them count as one.", "The values without an axis are for grains of all orientations side by side. In so low a symmetry the axes are the conductivity's principal ones, which are found anew at each doping and temperature. It can conduct under 5% as well along the third as it does at best, so the coefficient there is of little use.", "The highest power factor is sought among the dopings of 10¹⁷ to 10²¹ per cm³ that give the coefficient the carriers' own sign, and leave the Fermi level within 0.5 eV of the gap. At 900 K it is still rising at one of those limits.", "The remaining notes are on the crystal's structure and ground state.", "The crystal's relaxation began in space group P2_1 with 20 atoms in the primitive cell, and ended within 0.03 Å of the higher symmetry of space group P2_1/m."]}, "run_times": {"this_property": ["r²SCAN+SOC single point with band energies, 2 runs (20 atoms, 36 k-points): 26 s (bands at 48 k-points) and 78 s (bands at 142 k-points) on 16 vCPUs (AMD EPYC).", "BoltzTraP2, band interpolation and Boltzmann transport (20 atoms, 10 bands, 158 irreducible k-points): 4 s on 4 vCPUs (AMD EPYC).", "BoltzTraP2, band interpolation and search for valleys (20 atoms, 10 bands, 158 irreducible k-points): 2 s on 4 vCPUs (AMD EPYC).", "Together these used 28 vCPU-minutes."]}}